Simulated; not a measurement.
{"formula": "FeSe", "space_group": "P4/nmm", "property": "thermal expansion", "method": {"name": "the quasi-harmonic approximation to first order (Grüneisen's relation), by finite displacements in r²SCAN+rVV10", "program": "The DFT code for the forces and stresses, with our own scripts for the phonons and their sums", "known_error": "In our test of r²SCAN+rVV10 on four simple layered crystals, none of them a halide, a metal or a magnet, the mean coefficient was up to 15% from the measured one, and an axis's up to a third."}, "notes": ["The phonons are frozen waves at the 12 distinct wavevectors of a superlattice 15.4 Å across, in supercells of up to 32 atoms, with the crystal pulled and pushed by up to 0.8%. The modes that bend and part the layers lie in a small part of the zone, so our own scripts interpolate the force constants to a dense mesh, leaving out the long-range field of any polar mode.", "The modes and the stiffness are kept as at 0 K, so above 300 K a real crystal's coefficient usually rises further than these do.", "The full quasi-harmonic approximation, which lets the crystal soften as it swells, tends to overshoot in insulators. Here the full approximation takes each frequency as a straight line in the strain. In our test on seven cubic crystals, a fifth to a third of its rise over the first-order value came from that simplification.", "The listed modes are at the volume of 0 K, and their Grüneisen parameters are for pressure from all sides. A single mode's is less sure than a group's, above all at a low frequency.", "Left out are defects, melting and other changes of phase, and any anharmonicity beyond the modes' shift with strain.", "The spins are held in their order of 0 K at every temperature, so the change of volume as that order is lost, as in Invar, is left out too, as is their heat capacity.", "Heat's excitation of an ion's low-lying d or f levels isn't calculated, so where such levels are unequally filled the axes can be far off.", "A mean coefficient is over the directions, and at one temperature unless a range is named. The bulk moduli are Reuss's bound. Those at 0 and 300 K are the static lattice's at those temperatures' volumes, so they have only the softening that comes from swelling. The modes are grouped by frequency, and their Grüneisen parameters are weighted by heat capacity. Those, the thermal pressures and any compliances are at the volume of 0 K with zero-point motion, and the mean coefficient is the thermal pressure over three times the modulus there.", "Wavevectors q are in the reciprocal axes of the conventional cell.", "The remaining notes are on the crystal's structure and ground state.", "In square sheets of Fe in tetrahedra, r²SCAN gives moments that are too large, and often a gap. Real crystals with such sheets are mostly metals, with smaller moments or, as in FeSe and LiFeAs, no magnetic order.", "r²SCAN+rVV10 can choose the wrong magnetic order, or give one to a crystal that really has none."], "caution": "Some of these results are doubtful; see the notes after them.", "values": {"mean_linear_expansion_at_300_K_1e-6_per_K": 14.5, "expansion_by_axis_at_300_K_1e-6_per_K": {"a": 11.9, "b": 11.9, "c": 19.6}, "thermal_pressure_by_axis_at_300_K_MPa_per_K": {"a": 1.5, "b": 1.5, "c": 0.87}, "compliances_at_0_K_per_TPa": {"S11 + S12": 11.4, "S13": -5.65, "S33": 41.7}, "mean_linear_expansion_by_temperature_1e-6_per_K": {"100 K": 10.6, "200 K": 13.6, "300 K": 14.5, "400 K": 14.8, "500 K": 15.0, "700 K": 15.1, "1000 K": null, "1300 K": null}, "mean_linear_expansion_from_300_to_1000_K_1e-6_per_K": null, "fully_quasi_harmonic_expansion_at_300_K_1e-6_per_K": 16.1, "mean_gruneisen_parameter_at_300_K": 0.56, "mean_frequency_by_third_of_the_modes_cm-1": {"lowest": 78, "middle": 180, "highest": 256}, "gruneisen_parameter_by_third_of_the_modes": {"lowest": 0.8, "middle": 0.4, "highest": 0.4}, "part_of_mean_expansion_by_third_of_the_modes_1e-6_per_K": {"lowest": 7.7, "middle": 3.3, "highest": 3.5}, "thermal_pressure_at_300_K_MPa_per_K": 1.0, "zero_point_swelling_percent_of_volume": 0.46, "volume_at_300_K_Å3_per_atom": 21.31, "density_at_300_K_g_per_cm3": 5.25, "static_bulk_modulus_GPa": 25, "bulk_modulus_at_0_K_GPa": 24, "bulk_modulus_at_300_K_GPa": 22, "heat_capacity_at_constant_pressure_at_300_K_J_per_K_mol_atoms": 23.5, "specific_heat_at_300_K_J_per_g_K": 0.349, "calculated_wavevectors": [{"at": "Γ", "modes_as_cm-1_and_gruneisen_parameter": [[108, 0.8], [119, 0.5], [184, 0.3], [188, 0.64], [214, 0.39], [237, 0.35], [258, 0.59], [268, 0.45], [276, 0.35]]}, {"at": "Z", "modes_as_cm-1_and_gruneisen_parameter": [[31, 5.2], [32, 5.3], [46, 5.7], [106, 0.5], [115, 0.1], [180, 0.28], [184, 0.32], [213, 0.38], [239, 0.41], [257, 0.55], [267, 0.42], [278, 0.34]]}, {"at": "q = (1/4, 0, 1/4)", "modes_as_cm-1_and_gruneisen_parameter": [[38, 2.0], [57, 1.1], [67, 1.1], [106, 0.5], [130, 0.3], [173, 0.4], [190, 0.42], [229, 0.42], [246, 0.36], [249, 0.51], [260, 0.46], [274, 0.38]]}, {"at": "X", "modes_as_cm-1_and_gruneisen_parameter": [[73, 1.3], [73, 1.3], [91, 0.6], [91, 0.6], [154, 0.2], [154, 0.2], [222, 0.45], [222, 0.45], [249, 0.46], [249, 0.46], [258, 0.4], [258, 0.4]]}, {"at": "R", "modes_as_cm-1_and_gruneisen_parameter": [[63, 0.0], [63, 0.0], [91, 0.6], [91, 0.6], [157, 0.4], [157, 0.4], [223, 0.5], [223, 0.5], [249, 0.46], [249, 0.46], [259, 0.38], [259, 0.38]]}, {"at": "q = (1/4, 1/4, 0)", "modes_as_cm-1_and_gruneisen_parameter": [[49, 2.0], [52, -0.7], [104, 1.0], [125, 0.1], [133, 0.4], [170, 0.39], [187, 0.4], [231, 0.39], [235, 0.51], [252, 0.44], [257, 0.47], [279, 0.39]]}, {"at": "q = (1/4, 1/4, 1/2)", "modes_as_cm-1_and_gruneisen_parameter": [[44, 1.3], [58, 0.6], [98, 0.4], [129, 0.6], [132, 0.3], [171, 0.5], [186, 0.38], [232, 0.44], [234, 0.46], [252, 0.43], [256, 0.45], [281, 0.41]]}, {"at": "q = (1/2, 1/4, 1/4)", "modes_as_cm-1_and_gruneisen_parameter": [[62, 0.2], [65, 0.3], [111, 0.7], [119, 0.4], [155, 0.3], [156, 0.3], [203, 0.41], [207, 0.36], [233, 0.49], [240, 0.44], [274, 0.43], [275, 0.48]]}, {"at": "q = (1/4, 1/4, 0)", "modes_as_cm-1_and_gruneisen_parameter": [[46, 1.9], [48, -0.9], [105, 0.7], [110, 0.3], [134, 0.4], [175, 0.37], [177, 0.39], [225, 0.39], [238, 0.39], [246, 0.54], [266, 0.37], [279, 0.46]]}, {"at": "q = (1/4, 1/4, 1/2)", "modes_as_cm-1_and_gruneisen_parameter": [[44, 1.5], [58, 1.0], [100, 0.2], [115, 0.8], [131, 0.1], [175, 0.37], [176, 0.41], [225, 0.44], [237, 0.36], [246, 0.51], [263, 0.34], [281, 0.49]]}, {"at": "M", "modes_as_cm-1_and_gruneisen_parameter": [[69, -0.3], [74, -0.5], [119, 0.8], [128, 0.5], [160, 0.4], [168, 0.4], [183, 0.38], [190, 0.23], [223, 0.5], [240, 0.41], [280, 0.52], [281, 0.44]]}, {"at": "A", "modes_as_cm-1_and_gruneisen_parameter": [[70, 0.0], [80, 0.5], [119, 0.8], [127, 0.4], [160, 0.4], [165, 0.2], [181, 0.19], [190, 0.25], [224, 0.59], [242, 0.49], [278, 0.42], [280, 0.53]]}]}, "measured": ["The measured bulk modulus is about 30 GPa, by x-ray diffraction under pressure (quoted by Okada et al., arXiv:0904.2945, 2009).", "Measured: bulk modulus 30 GPa (tetragonal, high-pressure X-ray diffraction).", "Measured: bulk modulus 31 GPa (high-resolution neutron powder diffraction).", "Measured: density 6.7 g/cm³ (300 K).", "Measured: volume 19.66 Å³/atom (295 K, diffraction)."], "structure": {"origin_choice": 2, "cell": {"a": 3.91, "c": 5.496}, "sites": [["Fe", "2a", 0.75, 0.25, 0], ["Se", "2c", 0.25, 0.25, 0.2609]], "relaxed_in": "r²SCAN+rVV10", "starting_structure": "a measured one from the Crystallography Open Database"}, "ground_state": {"method": "r²SCAN+rVV10", "program": "dft", "energy_above_hull_meV_per_atom": 0, "magnetic_order": "antiferromagnetic"}, "notes_on_the_results": {"notes": ["As a check, a set that samples the zone more coarsely (the 8 distinct wavevectors of a superlattice 10.8 Å across, in supercells of up to 16 atoms) gives a mean coefficient of 14.4 × 10⁻⁶/K and a mean Grüneisen parameter of 0.56, both at 300 K. Along an axis the two sets' coefficients differ by up to 0.1 × 10⁻⁶/K.", "By 1000 K its length along an axis has changed by over 1.7%, beyond which this first-order theory isn't trusted. At face value, and if the crystal stays solid, its mean coefficients in 10⁻⁶/K are 15.2 at 1000 K, 15.2 at 1300 K and an average of 15.0 from 300 to 1000 K, none of which is counted as a result.", "In the coarser set of wavevectors, the Grüneisen parameters of the groups of modes differ by up to 0.01, and their mean frequencies by up to 1%.", "Modes with a negative Grüneisen parameter cancel under 1% of what the rest adds to the mean coefficient. In the coarser set that share is 1%.", "In DFT the crystal has no imaginary mode at the wavevectors that were calculated for these numbers, at the volume that it has at rest. It is stable throughout the zone in the learned potential PET-OMat, on a structure that the potential relaxed and DFT didn't.", "A wavevector is listed more than once where its magnetic state makes waves of that name unlike.", "A separate calculation of its harmonic spectrum, by frozen waves, found no imaginary mode at its own wavevectors.", "The remaining notes are on the crystal's structure and ground state.", "Its volume ends 7% larger than in the measured structure from which it began, which is beyond the usual error.", "Only estimates put some other structures of this formula higher, so one may still be lower. They rest partly on a stored DFT result in the DFT code's r²SCAN, shifted by a fit to the scale of the DFT code's r²SCAN+rVV10, and partly on structures that a learned potential relaxed, and DFT didn't.", "In its magnetic order, a distortion strains the crystal by up to 2.6%, which is averaged out in the structure that is given."]}, "run_times": {"this_property": ["The learned potential PET-OMat, relaxation, and quasi-harmonic phonons in supercells (4-atom unit cell): 82 s on 4 vCPUs (AMD EPYC).", "r²SCAN+rVV10 single point, 206 runs (spin-polarised): from 7 s (8 atoms, 320 k-points) to 2.8 min (32 atoms, 90 k-points) on 16 vCPUs, summing to 3.6 h.", "Together these used 58 vCPU-hours."]}}